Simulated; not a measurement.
{"series": "O K edges: perfect cells of amorphous In–Ga–Zn oxide (In:Ga:Zn = 3:2:1)", "what_changes": "the cell, or the atom", "about": "These values are gathered from the members' own records, and the series may have further members that aren't given here. A pair of members is compared in the methods that have both. The methods disagree on it if two put it in opposite orders, each by more than any stated margin, and it's otherwise too close to tell if one is within that margin. Signs are counted likewise. A percentage is null where the mean size is within the margin. Agreement between methods doesn't show that they're right.", "quantities": [{"quantity": "the edge of an O drawn at random, in eV", "methods_and_checks": ["Plane-wave PAW DFT in VASP 6.6.1, with the potentials In_d, Ga_d_GW, Zn, O and H, at 450 eV, in a periodic amorphous cell of about 72 metal atoms, made self-consistent at the one k-point (¼, ¼, ¼). Each run begins with a rough one in PBEsol, which in a charged cell gives a BRMIX warning, as it starts from neutral atoms. Every run is a single point at a structure that r²SCAN relaxed in our DFT code, in a cell that a learned potential had quenched. The O K edge is the absorption of X-rays by one O's 1s electron, in the dipole approximation, as the mean of three polarisations. The cell is made self-consistent, without spin, with a whole 1s electron or half of one taken from that O and from the cell, in the meta-GGA r²SCAN or LAK. With that density held, the empty levels are found at four special k-points. A line's energy is its level, plus the cost in total energy of the whole hole in the same functional, plus one constant for each method, which puts crystalline ZnO's highest peak at 537.6 eV, the median of seven published spectra, which span 1.1 eV. Lines are Gaussians, 1 eV wide at half height, and there are no vibrations or excitations of a second electron. Everything is for 528 to 548 eV. The edge is where the cross-section first reaches 0.25 Mb, the mean energy is weighted by it, and a peak is a maximum that stands out by 3% of the highest. An initial-state shift is the depth of r²SCAN's 1s level with no hole, less the mean in the perfect cell. The O were drawn at random. In, Ga and Zn count as bonded to O within 2.65, 2.35 and 2.5 Å, and to H within 2.45, 2.2 and 2.25, and H to O within 1.3. At three sites in r²SCAN with a whole hole, a 3×3×3 mesh in place of the four k-points changed the cross-section by 1% on average, and moved the edge and peaks by at most 0.1 eV, though a faint peak can come or go. No larger cell was tried, and no second code has repeated a spectrum. Six measured peaks of crystalline β-Ga₂O₃, In₂O₃ and Mg(OH)₂ were compared with our nearest ones. On the scale that we had fixed beforehand, from the highest peaks of ZnO and MgO, r²SCAN's with a whole hole were 1.0 eV off on average, or 30% of the peaks' spacing, which misses our bar of 15%. That matched different peaks of MgO, so after seeing the spectra we set the scale here on ZnO alone. On it the miss is 0.5 eV (15%) with a whole hole in either functional, which is no fresh test. Half a hole does as well on the oxides, but gives no separate first peak in the hydroxide. The heights weren't checked, and we found no measured spectrum of a film like these or of a defect."], "members": [{"member": "cell 1, O 105 (In2Ga)", "r²SCAN, whole hole": 531.85, "r²SCAN, half a hole": 531.78, "LAK, whole hole": 531.81}, {"member": "cell 1, O 116 (In4)", "r²SCAN, whole hole": 531.19, "r²SCAN, half a hole": 531.0, "LAK, whole hole": 531.12}, {"member": "cell 1, O 130 (In2Ga)", "r²SCAN, whole hole": 531.82, "r²SCAN, half a hole": 531.67, "LAK, whole hole": 531.77}, {"member": "cell 1, O 167 (In2Ga)", "r²SCAN, whole hole": 531.83, "r²SCAN, half a hole": 531.68, "LAK, whole hole": 531.83}, {"member": "cell 1, O 173 (In3Ga)", "r²SCAN, whole hole": 531.92, "r²SCAN, half a hole": 531.77, "LAK, whole hole": 531.89}, {"member": "cell 1, O 77 (In3)", "r²SCAN, whole hole": 530.86, "r²SCAN, half a hole": 530.58, "LAK, whole hole": 530.76}, {"member": "cell 1, O 93 (In3Ga)", "r²SCAN, whole hole": 532.04, "r²SCAN, half a hole": 531.96, "LAK, whole hole": 532.01}, {"member": "cell 1, O 99 (In4)", "r²SCAN, whole hole": 531.79, "r²SCAN, half a hole": 531.64, "LAK, whole hole": 531.87}, {"member": "cell 2, O 103 (InGaZn)", "r²SCAN, whole hole": 531.94, "r²SCAN, half a hole": 532.07, "LAK, whole hole": 531.85}, {"member": "cell 2, O 114 (In2Zn)", "r²SCAN, whole hole": 531.37, "r²SCAN, half a hole": 531.25, "LAK, whole hole": 531.31}, {"member": "cell 2, O 121 (In3Zn)", "r²SCAN, whole hole": 532.01, "r²SCAN, half a hole": 531.89, "LAK, whole hole": 531.93}, {"member": "cell 2, O 127 (In2GaZn)", "r²SCAN, whole hole": 531.27, "r²SCAN, half a hole": 531.08, "LAK, whole hole": 531.24}, {"member": "cell 2, O 128 (In2Zn)", "r²SCAN, whole hole": 531.01, "r²SCAN, half a hole": 531.13, "LAK, whole hole": 530.88}, {"member": "cell 2, O 137 (In3Ga)", "r²SCAN, whole hole": 532.28, "r²SCAN, half a hole": 532.16, "LAK, whole hole": 532.26}, {"member": "cell 2, O 155 (InGaZn)", "r²SCAN, whole hole": 531.74, "r²SCAN, half a hole": 531.56, "LAK, whole hole": 531.72}, {"member": "cell 2, O 85 (In2Ga)", "r²SCAN, whole hole": 531.97, "r²SCAN, half a hole": 531.97, "LAK, whole hole": 531.98}, {"member": "cell 3, O 108 (In2Ga2)", "r²SCAN, whole hole": 532.05, "r²SCAN, half a hole": 532.11, "LAK, whole hole": 531.98}, {"member": "cell 3, O 112 (In2Ga)", "r²SCAN, whole hole": 531.98, "r²SCAN, half a hole": 532.03, "LAK, whole hole": 531.95}, {"member": "cell 3, O 121 (InGa2)", "r²SCAN, whole hole": 532.17, "r²SCAN, half a hole": 532.2, "LAK, whole hole": 532.17}, {"member": "cell 3, O 133 (In3Zn)", "r²SCAN, whole hole": 531.29, "r²SCAN, half a hole": 531.16, "LAK, whole hole": 531.26}, {"member": "cell 3, O 148 (Ga3)", "r²SCAN, whole hole": 532.53, "r²SCAN, half a hole": 532.55, "LAK, whole hole": 532.52}, {"member": "cell 3, O 170 (InZn3)", "r²SCAN, whole hole": 532.44, "r²SCAN, half a hole": 532.27, "LAK, whole hole": 532.4}, {"member": "cell 3, O 74 (InGa2Zn)", "r²SCAN, whole hole": 532.47, "r²SCAN, half a hole": 532.45, "LAK, whole hole": 532.41}, {"member": "cell 3, O 85 (InGa2)", "r²SCAN, whole hole": 531.99, "r²SCAN, half a hole": 531.99, "LAK, whole hole": 531.98}, {"member": "cell 4, O 103 (In2Ga2)", "r²SCAN, whole hole": 532.11, "r²SCAN, half a hole": 531.92, "LAK, whole hole": 532.05}, {"member": "cell 4, O 132 (In2Ga)", "r²SCAN, whole hole": 532.13, "r²SCAN, half a hole": 532.1, "LAK, whole hole": 532.14}, {"member": "cell 4, O 148 (In4)", "r²SCAN, whole hole": 531.58, "r²SCAN, half a hole": 531.41, "LAK, whole hole": 531.55}, {"member": "cell 4, O 156 (GaZn2)", "r²SCAN, whole hole": 532.52, "r²SCAN, half a hole": 532.57, "LAK, whole hole": 532.43}, {"member": "cell 4, O 78 (InGa2Zn)", "r²SCAN, whole hole": 532.49, "r²SCAN, half a hole": 532.5, "LAK, whole hole": 532.44}, {"member": "cell 4, O 79 (InGa3)", "r²SCAN, whole hole": 532.64, "r²SCAN, half a hole": 532.73, "LAK, whole hole": 532.61}, {"member": "cell 4, O 80 (In2Ga)", "r²SCAN, whole hole": 531.79, "r²SCAN, half a hole": 531.79, "LAK, whole hole": 531.74}, {"member": "cell 4, O 85 (In3Zn)", "r²SCAN, whole hole": 531.68, "r²SCAN, half a hole": 531.5, "LAK, whole hole": 531.67}, {"member": "cell 5, O 113 (In3Ga)", "r²SCAN, whole hole": 531.83, "r²SCAN, half a hole": 531.74, "LAK, whole hole": 531.83}, {"member": "cell 5, O 137 (In2Ga2)", "r²SCAN, whole hole": 532.92, "r²SCAN, half a hole": 532.86, "LAK, whole hole": 532.93}, {"member": "cell 5, O 151 (In2Ga)", "r²SCAN, whole hole": 531.62, "r²SCAN, half a hole": 531.49, "LAK, whole hole": 531.55}, {"member": "cell 5, O 160 (GaZn2)", "r²SCAN, whole hole": 532.49, "r²SCAN, half a hole": 532.7, "LAK, whole hole": 532.37}, {"member": "cell 5, O 166 (In2Ga2)", "r²SCAN, whole hole": 532.24, "r²SCAN, half a hole": 532.12, "LAK, whole hole": 532.23}, {"member": "cell 5, O 77 (In3Ga)", "r²SCAN, whole hole": 532.21, "r²SCAN, half a hole": 532.16, "LAK, whole hole": 532.21}, {"member": "cell 5, O 80 (In3)", "r²SCAN, whole hole": 531.39, "r²SCAN, half a hole": 531.25, "LAK, whole hole": 531.35}, {"member": "cell 5, O 87 (In2Ga)", "r²SCAN, whole hole": 531.87, "r²SCAN, half a hole": 531.71, "LAK, whole hole": 531.87}, {"member": "cell 6, O 109 (In2Ga)", "r²SCAN, whole hole": 532.19, "r²SCAN, half a hole": 532.31, "LAK, whole hole": 532.13}, {"member": "cell 6, O 132 (In4)", "r²SCAN, whole hole": 531.77, "r²SCAN, half a hole": 531.61, "LAK, whole hole": 531.68}, {"member": "cell 6, O 139 (In3Ga)", "r²SCAN, whole hole": 531.66, "r²SCAN, half a hole": 531.59, "LAK, whole hole": 531.58}, {"member": "cell 6, O 140 (In2Ga)", "r²SCAN, whole hole": 531.63, "r²SCAN, half a hole": 531.53, "LAK, whole hole": 531.6}, {"member": "cell 6, O 149 (Ga2Zn2)", "r²SCAN, whole hole": 532.58, "r²SCAN, half a hole": 532.58, "LAK, whole hole": 532.55}, {"member": "cell 6, O 162 (In3Zn)", "r²SCAN, whole hole": 531.49, "r²SCAN, half a hole": 531.39, "LAK, whole hole": 531.39}, {"member": "cell 6, O 77 (Ga2Zn)", "r²SCAN, whole hole": 532.33, "r²SCAN, half a hole": 532.36, "LAK, whole hole": 532.27}, {"member": "cell 6, O 92 (In2Zn)", "r²SCAN, whole hole": 531.06, "r²SCAN, half a hole": 530.89, "LAK, whole hole": 530.94}, {"member": "cell 7, O 102 (In3Ga)", "r²SCAN, whole hole": 531.56, "r²SCAN, half a hole": 531.33, "LAK, whole hole": 531.54}, {"member": "cell 7, O 110 (In2Ga)", "r²SCAN, whole hole": 531.93, "r²SCAN, half a hole": 532.02, "LAK, whole hole": 531.95}, {"member": "cell 7, O 133 (In2Ga)", "r²SCAN, whole hole": 531.73, "r²SCAN, half a hole": 531.64, "LAK, whole hole": 531.66}, {"member": "cell 7, O 138 (Ga2Zn2)", "r²SCAN, whole hole": 532.5, "r²SCAN, half a hole": 532.67, "LAK, whole hole": 532.38}, {"member": "cell 7, O 147 (In3Zn)", "r²SCAN, whole hole": 531.82, "r²SCAN, half a hole": 531.68, "LAK, whole hole": 531.75}, {"member": "cell 7, O 166 (In2GaZn)", "r²SCAN, whole hole": 532.05, "r²SCAN, half a hole": 531.95, "LAK, whole hole": 532.01}, {"member": "cell 7, O 77 (In2Ga)", "r²SCAN, whole hole": 531.67, "r²SCAN, half a hole": 531.51, "LAK, whole hole": 531.59}, {"member": "cell 7, O 97 (In2Ga2)", "r²SCAN, whole hole": 531.84, "r²SCAN, half a hole": 531.69, "LAK, whole hole": 531.81}, {"member": "cell 8, O 108 (In2Ga)", "r²SCAN, whole hole": 531.78, "r²SCAN, half a hole": 531.68, "LAK, whole hole": 531.75}, {"member": "cell 8, O 119 (In2GaZn)", "r²SCAN, whole hole": 532.55, "r²SCAN, half a hole": 532.65, "LAK, whole hole": 532.53}, {"member": "cell 8, O 136 (In2Ga)", "r²SCAN, whole hole": 531.62, "r²SCAN, half a hole": 531.54, "LAK, whole hole": 531.6}, {"member": "cell 8, O 145 (In2GaZn)", "r²SCAN, whole hole": 532.63, "r²SCAN, half a hole": 532.53, "LAK, whole hole": 532.59}, {"member": "cell 8, O 154 (Ga2Zn)", "r²SCAN, whole hole": 532.65, "r²SCAN, half a hole": 532.78, "LAK, whole hole": 532.6}, {"member": "cell 8, O 171 (In2Ga2)", "r²SCAN, whole hole": 532.73, "r²SCAN, half a hole": 532.74, "LAK, whole hole": 532.69}, {"member": "cell 8, O 85 (In4)", "r²SCAN, whole hole": 532.0, "r²SCAN, half a hole": 531.84, "LAK, whole hole": 531.96}, {"member": "cell 8, O 93 (InGa2)", "r²SCAN, whole hole": 531.78, "r²SCAN, half a hole": 531.65, "LAK, whole hole": 531.74}], "agreement": {"margin": 0.1, "all methods": {"on_each_member's_sign": {"agree": 64, "disagree": 0}, "on_each_pair's_order": {"agree": 1648, "disagree": 13, "too_close_to_tell": 355}}, "r²SCAN, half a hole against r²SCAN, whole hole": {"on_each_member's_sign": {"agree": 64, "disagree": 0}, "on_each_pair's_order": {"agree": 1676, "disagree": 6, "too_close_to_tell": 334}, "mean_difference": -0.0658, "mean_absolute_difference_as_percent_of_the_mean_size": 0.0, "mean_absolute_difference_in_changes_between_members_as_percent_of_their_mean_size": 23.9}, "LAK, whole hole against r²SCAN, whole hole": {"on_each_member's_sign": {"agree": 64, "disagree": 0}, "on_each_pair's_order": {"agree": 1706, "disagree": 0, "too_close_to_tell": 310}, "mean_difference": -0.0423, "mean_absolute_difference_as_percent_of_the_mean_size": 0.0, "mean_absolute_difference_in_changes_between_members_as_percent_of_their_mean_size": 8.4}}}, {"quantity": "the mean energy of an O drawn at random, in eV", "methods_and_checks": ["Plane-wave PAW DFT in VASP 6.6.1, with the potentials In_d, Ga_d_GW, Zn, O and H, at 450 eV, in a periodic amorphous cell of about 72 metal atoms, made self-consistent at the one k-point (¼, ¼, ¼). Each run begins with a rough one in PBEsol, which in a charged cell gives a BRMIX warning, as it starts from neutral atoms. Every run is a single point at a structure that r²SCAN relaxed in our DFT code, in a cell that a learned potential had quenched. The O K edge is the absorption of X-rays by one O's 1s electron, in the dipole approximation, as the mean of three polarisations. The cell is made self-consistent, without spin, with a whole 1s electron or half of one taken from that O and from the cell, in the meta-GGA r²SCAN or LAK. With that density held, the empty levels are found at four special k-points. A line's energy is its level, plus the cost in total energy of the whole hole in the same functional, plus one constant for each method, which puts crystalline ZnO's highest peak at 537.6 eV, the median of seven published spectra, which span 1.1 eV. Lines are Gaussians, 1 eV wide at half height, and there are no vibrations or excitations of a second electron. Everything is for 528 to 548 eV. The edge is where the cross-section first reaches 0.25 Mb, the mean energy is weighted by it, and a peak is a maximum that stands out by 3% of the highest. An initial-state shift is the depth of r²SCAN's 1s level with no hole, less the mean in the perfect cell. The O were drawn at random. In, Ga and Zn count as bonded to O within 2.65, 2.35 and 2.5 Å, and to H within 2.45, 2.2 and 2.25, and H to O within 1.3. At three sites in r²SCAN with a whole hole, a 3×3×3 mesh in place of the four k-points changed the cross-section by 1% on average, and moved the edge and peaks by at most 0.1 eV, though a faint peak can come or go. No larger cell was tried, and no second code has repeated a spectrum. Six measured peaks of crystalline β-Ga₂O₃, In₂O₃ and Mg(OH)₂ were compared with our nearest ones. On the scale that we had fixed beforehand, from the highest peaks of ZnO and MgO, r²SCAN's with a whole hole were 1.0 eV off on average, or 30% of the peaks' spacing, which misses our bar of 15%. That matched different peaks of MgO, so after seeing the spectra we set the scale here on ZnO alone. On it the miss is 0.5 eV (15%) with a whole hole in either functional, which is no fresh test. Half a hole does as well on the oxides, but gives no separate first peak in the hydroxide. The heights weren't checked, and we found no measured spectrum of a film like these or of a defect."], "members": [{"member": "cell 1, O 105 (In2Ga)", "r²SCAN, whole hole": 538.46, "r²SCAN, half a hole": 538.71, "LAK, whole hole": 538.44}, {"member": "cell 1, O 116 (In4)", "r²SCAN, whole hole": 538.28, "r²SCAN, half a hole": 538.35, "LAK, whole hole": 538.26}, {"member": "cell 1, O 130 (In2Ga)", "r²SCAN, whole hole": 538.5, "r²SCAN, half a hole": 538.82, "LAK, whole hole": 538.44}, {"member": "cell 1, O 167 (In2Ga)", "r²SCAN, whole hole": 538.37, "r²SCAN, half a hole": 538.72, "LAK, whole hole": 538.32}, {"member": "cell 1, O 173 (In3Ga)", "r²SCAN, whole hole": 538.75, "r²SCAN, half a hole": 538.95, "LAK, whole hole": 538.72}, {"member": "cell 1, O 77 (In3)", "r²SCAN, whole hole": 538.54, "r²SCAN, half a hole": 538.62, "LAK, whole hole": 538.54}, {"member": "cell 1, O 93 (In3Ga)", "r²SCAN, whole hole": 538.43, "r²SCAN, half a hole": 538.67, "LAK, whole hole": 538.42}, {"member": "cell 1, O 99 (In4)", "r²SCAN, whole hole": 538.67, "r²SCAN, half a hole": 539.01, "LAK, whole hole": 538.7}, {"member": "cell 2, O 103 (InGaZn)", "r²SCAN, whole hole": 538.75, "r²SCAN, half a hole": 538.99, "LAK, whole hole": 538.68}, {"member": "cell 2, O 114 (In2Zn)", "r²SCAN, whole hole": 538.21, "r²SCAN, half a hole": 538.33, "LAK, whole hole": 538.15}, {"member": "cell 2, O 121 (In3Zn)", "r²SCAN, whole hole": 538.3, "r²SCAN, half a hole": 538.44, "LAK, whole hole": 538.25}, {"member": "cell 2, O 127 (In2GaZn)", "r²SCAN, whole hole": 538.28, "r²SCAN, half a hole": 538.53, "LAK, whole hole": 538.26}, {"member": "cell 2, O 128 (In2Zn)", "r²SCAN, whole hole": 538.29, "r²SCAN, half a hole": 538.42, "LAK, whole hole": 538.22}, {"member": "cell 2, O 137 (In3Ga)", "r²SCAN, whole hole": 538.63, "r²SCAN, half a hole": 538.93, "LAK, whole hole": 538.65}, {"member": "cell 2, O 155 (InGaZn)", "r²SCAN, whole hole": 538.51, "r²SCAN, half a hole": 538.84, "LAK, whole hole": 538.5}, {"member": "cell 2, O 85 (In2Ga)", "r²SCAN, whole hole": 538.14, "r²SCAN, half a hole": 538.48, "LAK, whole hole": 538.13}, {"member": "cell 3, O 108 (In2Ga2)", "r²SCAN, whole hole": 538.1, "r²SCAN, half a hole": 538.34, "LAK, whole hole": 538.06}, {"member": "cell 3, O 112 (In2Ga)", "r²SCAN, whole hole": 538.32, "r²SCAN, half a hole": 538.67, "LAK, whole hole": 538.32}, {"member": "cell 3, O 121 (InGa2)", "r²SCAN, whole hole": 538.86, "r²SCAN, half a hole": 539.22, "LAK, whole hole": 538.86}, {"member": "cell 3, O 133 (In3Zn)", "r²SCAN, whole hole": 537.93, "r²SCAN, half a hole": 538.06, "LAK, whole hole": 537.93}, {"member": "cell 3, O 148 (Ga3)", "r²SCAN, whole hole": 538.73, "r²SCAN, half a hole": 539.16, "LAK, whole hole": 538.74}, {"member": "cell 3, O 170 (InZn3)", "r²SCAN, whole hole": 538.68, "r²SCAN, half a hole": 538.97, "LAK, whole hole": 538.62}, {"member": "cell 3, O 74 (InGa2Zn)", "r²SCAN, whole hole": 538.71, "r²SCAN, half a hole": 539.11, "LAK, whole hole": 538.7}, {"member": "cell 3, O 85 (InGa2)", "r²SCAN, whole hole": 539.02, "r²SCAN, half a hole": 539.37, "LAK, whole hole": 539.01}, {"member": "cell 4, O 103 (In2Ga2)", "r²SCAN, whole hole": 538.52, "r²SCAN, half a hole": 538.76, "LAK, whole hole": 538.52}, {"member": "cell 4, O 132 (In2Ga)", "r²SCAN, whole hole": 538.43, "r²SCAN, half a hole": 538.73, "LAK, whole hole": 538.42}, {"member": "cell 4, O 148 (In4)", "r²SCAN, whole hole": 538.17, "r²SCAN, half a hole": 538.31, "LAK, whole hole": 538.17}, {"member": "cell 4, O 156 (GaZn2)", "r²SCAN, whole hole": 538.75, "r²SCAN, half a hole": 539.04, "LAK, whole hole": 538.68}, {"member": "cell 4, O 78 (InGa2Zn)", "r²SCAN, whole hole": 538.99, "r²SCAN, half a hole": 539.32, "LAK, whole hole": 538.99}, {"member": "cell 4, O 79 (InGa3)", "r²SCAN, whole hole": 538.65, "r²SCAN, half a hole": 539.01, "LAK, whole hole": 538.64}, {"member": "cell 4, O 80 (In2Ga)", "r²SCAN, whole hole": 538.39, "r²SCAN, half a hole": 538.71, "LAK, whole hole": 538.37}, {"member": "cell 4, O 85 (In3Zn)", "r²SCAN, whole hole": 538.22, "r²SCAN, half a hole": 538.4, "LAK, whole hole": 538.19}, {"member": "cell 5, O 113 (In3Ga)", "r²SCAN, whole hole": 538.34, "r²SCAN, half a hole": 538.58, "LAK, whole hole": 538.32}, {"member": "cell 5, O 137 (In2Ga2)", "r²SCAN, whole hole": 538.86, "r²SCAN, half a hole": 539.21, "LAK, whole hole": 538.88}, {"member": "cell 5, O 151 (In2Ga)", "r²SCAN, whole hole": 538.06, "r²SCAN, half a hole": 538.23, "LAK, whole hole": 538.02}, {"member": "cell 5, O 160 (GaZn2)", "r²SCAN, whole hole": 538.58, "r²SCAN, half a hole": 538.97, "LAK, whole hole": 538.47}, {"member": "cell 5, O 166 (In2Ga2)", "r²SCAN, whole hole": 538.36, "r²SCAN, half a hole": 538.71, "LAK, whole hole": 538.35}, {"member": "cell 5, O 77 (In3Ga)", "r²SCAN, whole hole": 538.45, "r²SCAN, half a hole": 538.71, "LAK, whole hole": 538.46}, {"member": "cell 5, O 80 (In3)", "r²SCAN, whole hole": 538.43, "r²SCAN, half a hole": 538.58, "LAK, whole hole": 538.42}, {"member": "cell 5, O 87 (In2Ga)", "r²SCAN, whole hole": 537.95, "r²SCAN, half a hole": 538.17, "LAK, whole hole": 537.95}, {"member": "cell 6, O 109 (In2Ga)", "r²SCAN, whole hole": 538.35, "r²SCAN, half a hole": 538.63, "LAK, whole hole": 538.29}, {"member": "cell 6, O 132 (In4)", "r²SCAN, whole hole": 538.37, "r²SCAN, half a hole": 538.53, "LAK, whole hole": 538.36}, {"member": "cell 6, O 139 (In3Ga)", "r²SCAN, whole hole": 538.56, "r²SCAN, half a hole": 538.78, "LAK, whole hole": 538.55}, {"member": "cell 6, O 140 (In2Ga)", "r²SCAN, whole hole": 538.23, "r²SCAN, half a hole": 538.37, "LAK, whole hole": 538.19}, {"member": "cell 6, O 149 (Ga2Zn2)", "r²SCAN, whole hole": 538.9, "r²SCAN, half a hole": 539.28, "LAK, whole hole": 538.88}, {"member": "cell 6, O 162 (In3Zn)", "r²SCAN, whole hole": 538.5, "r²SCAN, half a hole": 538.56, "LAK, whole hole": 538.46}, {"member": "cell 6, O 77 (Ga2Zn)", "r²SCAN, whole hole": 538.54, "r²SCAN, half a hole": 538.95, "LAK, whole hole": 538.5}, {"member": "cell 6, O 92 (In2Zn)", "r²SCAN, whole hole": 538.49, "r²SCAN, half a hole": 538.64, "LAK, whole hole": 538.45}, {"member": "cell 7, O 102 (In3Ga)", "r²SCAN, whole hole": 538.76, "r²SCAN, half a hole": 538.96, "LAK, whole hole": 538.77}, {"member": "cell 7, O 110 (In2Ga)", "r²SCAN, whole hole": 538.44, "r²SCAN, half a hole": 538.77, "LAK, whole hole": 538.42}, {"member": "cell 7, O 133 (In2Ga)", "r²SCAN, whole hole": 538.38, "r²SCAN, half a hole": 538.64, "LAK, whole hole": 538.34}, {"member": "cell 7, O 138 (Ga2Zn2)", "r²SCAN, whole hole": 538.76, "r²SCAN, half a hole": 539.22, "LAK, whole hole": 538.74}, {"member": "cell 7, O 147 (In3Zn)", "r²SCAN, whole hole": 538.29, "r²SCAN, half a hole": 538.4, "LAK, whole hole": 538.26}, {"member": "cell 7, O 166 (In2GaZn)", "r²SCAN, whole hole": 538.45, "r²SCAN, half a hole": 538.66, "LAK, whole hole": 538.43}, {"member": "cell 7, O 77 (In2Ga)", "r²SCAN, whole hole": 538.61, "r²SCAN, half a hole": 538.85, "LAK, whole hole": 538.59}, {"member": "cell 7, O 97 (In2Ga2)", "r²SCAN, whole hole": 538.59, "r²SCAN, half a hole": 538.88, "LAK, whole hole": 538.6}, {"member": "cell 8, O 108 (In2Ga)", "r²SCAN, whole hole": 538.31, "r²SCAN, half a hole": 538.51, "LAK, whole hole": 538.28}, {"member": "cell 8, O 119 (In2GaZn)", "r²SCAN, whole hole": 538.59, "r²SCAN, half a hole": 538.88, "LAK, whole hole": 538.58}, {"member": "cell 8, O 136 (In2Ga)", "r²SCAN, whole hole": 538.59, "r²SCAN, half a hole": 538.87, "LAK, whole hole": 538.56}, {"member": "cell 8, O 145 (In2GaZn)", "r²SCAN, whole hole": 538.6, "r²SCAN, half a hole": 539.0, "LAK, whole hole": 538.58}, {"member": "cell 8, O 154 (Ga2Zn)", "r²SCAN, whole hole": 538.72, "r²SCAN, half a hole": 539.19, "LAK, whole hole": 538.68}, {"member": "cell 8, O 171 (In2Ga2)", "r²SCAN, whole hole": 538.56, "r²SCAN, half a hole": 538.92, "LAK, whole hole": 538.55}, {"member": "cell 8, O 85 (In4)", "r²SCAN, whole hole": 538.69, "r²SCAN, half a hole": 538.9, "LAK, whole hole": 538.69}, {"member": "cell 8, O 93 (InGa2)", "r²SCAN, whole hole": 538.95, "r²SCAN, half a hole": 539.25, "LAK, whole hole": 538.93}], "agreement": {"margin": 0.1, "all methods": {"on_each_member's_sign": {"agree": 64, "disagree": 0}, "on_each_pair's_order": {"agree": 1391, "disagree": 8, "too_close_to_tell": 617}}, "r²SCAN, half a hole against r²SCAN, whole hole": {"on_each_member's_sign": {"agree": 64, "disagree": 0}, "on_each_pair's_order": {"agree": 1433, "disagree": 6, "too_close_to_tell": 577}, "mean_difference": 0.265, "mean_absolute_difference_as_percent_of_the_mean_size": 0.0, "mean_absolute_difference_in_changes_between_members_as_percent_of_their_mean_size": 41.2}, "LAK, whole hole against r²SCAN, whole hole": {"on_each_member's_sign": {"agree": 64, "disagree": 0}, "on_each_pair's_order": {"agree": 1498, "disagree": 0, "too_close_to_tell": 518}, "mean_difference": -0.0217, "mean_absolute_difference_as_percent_of_the_mean_size": 0.0, "mean_absolute_difference_in_changes_between_members_as_percent_of_their_mean_size": 10.2}}}]}